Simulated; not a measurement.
{"formula": "ZrRuIrAl", "space_group": "F-43m", "property": "band gap under pressure", "method": {"name": "r²SCAN, from cells of slightly less and more volume with the shape and atoms relaxed, at 0 K", "program": "dft", "known_error": "In our tests of r²SCAN on nine mostly stiff crystals without moments, the gap's dE/d ln V was on average 1.0 eV from the measured one and its dE/dP 7 meV per GPa, though a soft crystal's error per GPa can be many times that."}, "notes": ["The slopes leave out spin–orbit coupling, which can change them.", "The remaining notes are on the crystal's structure and ground state.", "In an intermetallic compound, boride, carbide or silicide of a transition metal, the gap in r²SCAN can be too wide as well as too narrow."], "structure": {"cell": {"a": 6.282}, "sites": [["Zr", "4a", 0, 0, 0], ["Ru", "4c", 0.25, 0.25, 0.25], ["Ir", "4d", 0.75, 0.75, 0.75], ["Al", "4b", 0.5, 0.5, 0.5]], "relaxed_in": "r²SCAN", "starting_structure": "a calculated one from the Open Quantum Materials Database"}, "values": {"gap_slope_with_pressure_meV_per_GPa": 6.1, "gap_slope_with_log_volume_eV": -1.35, "least_direct_gap_slope_with_log_volume_eV": -1.53, "hydrostatic_bulk_modulus_GPa": 220}, "ground_state": {"method": "r²SCAN", "program": "dft", "energy_above_hull_meV_per_atom": 0, "band_gap_eV": 0.24, "band_gap_with_spin_orbit_eV": 0.17, "magnetic_order": "none"}, "notes_on_the_results": {"notes": ["With 1% less and more volume (steps of 0.01 in ln V), and the shape and atoms relaxed, the pressure changes by +2.25 and −2.16 GPa, which is a bulk modulus of 220 GPa.", "The r²SCAN gap changes by +14 meV when squeezed and by −13 meV when stretched, so dE/d ln V is −1.35 eV and dE/dP is 6.1 meV per GPa.", "The least direct gap changes by +15 meV when squeezed and by −15 meV when stretched, so its dE/d ln V is −1.53 eV and its dE/dP is 6.9 meV per GPa."]}, "run_times": {"this_property": ["r²SCAN relaxation in a fixed cell, 3 runs (4 atoms, 9×9×9 k-mesh, 1 step): 7 to 9 s each on 4 vCPUs (Intel Xeon), summing to 23 s.", "r²SCAN single point with band energies, 2 runs (4 atoms, 7×7×7 k-mesh, bands at 73 k-points): 7 s each on 4 vCPUs (Intel Xeon).", "Together these used 2.5 vCPU-minutes."]}}